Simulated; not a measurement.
{"formula": "Cu4O3", "space_group": "I4_1/amd", "property": "band gap", "method": {"name": "HSE06, without phonons or spin–orbit coupling", "program": "dft", "known_error": "In our tests on nine magnetic oxides of copper, HSE06's gap was always wider than the measured one, by 1.4 eV on average."}, "notes": ["Whether the gap is direct is judged in the zone of the magnetic cell, which is twice as large as the crystal's primitive cell and folds its bands.", "The remaining notes are on the crystal's structure and ground state.", "r²SCAN binds monovalent Cu in oxides too weakly against divalent Cu and the metal, by about 0.1 eV for each Cu atom in our test against measurement. So it makes Cu₂O unstable against CuO and Cu, though the real one is stable.", "r²SCAN can choose the wrong magnetic order, or give one to a crystal that really has none."], "caution": "The crystal's structure or ground state is in some doubt; see the notes after the results.", "structure": {"origin_choice": 2, "cell": {"a": 5.799, "c": 9.845}, "sites": [["Cu", "8c", 0, 0, 0], ["Cu", "8d", 0, 0, 0.5], ["O", "4a", 0, 0.75, 0.125], ["O", "8e", 0, 0.25, 0.1366]], "relaxed_in": "r²SCAN", "starting_structure": "a measured one from the Crystallography Open Database"}, "values": {"band_gap_eV": 2.5, "gap_type": "direct", "least_direct_gap_eV": 2.5, "sizes_of_the_largest_moments_within_atomic_spheres_μB": {"Cu": 0.7, "O": 0.14}}, "measured": ["The measured optical gap is 1.37 eV, the onset of strong absorption, above a weaker tail, at room temperature, by optical absorption, on a film, taken here to be of the form with space group I4_1/amd (Wang et al., Physical Review B, 2016).", "A measured optical gap includes the effect of vibrations, which usually narrow it, by as much as 1 eV in the widest gaps. The exciton's binding lowers it too, and only some calculations include that. It can lie above a calculated one where the gap is indirect or forbidden, or where it is read from a Tauc plot, which depends on the kind of transition that is assumed.", "Measured on Cu4O3 (I41/amd): band gap 1.5 eV (film, optical absorption).", "Measured on Cu4O3 (I41/amd): band gap 1.34 eV (film, UV-visible transmission).", "Measured on Cu4O3 (paramelaconite, I41/amd): optical gap 1.75 eV (298 K, approximate, sputtered film, direct allowed transition assumed, Tauc plot).", "Measured: ordered moment 0.46 μB (single crystal, for Cu, single-crystal neutron diffraction).", "Measured: ordered moment 0.46 μB (for Cu, on Cu²⁺, the only magnetic site, by neutron diffraction, on a natural single crystal).", "Measured on Cu4O3 (paramelaconite, I41/amd): smallest direct gap 1.37 eV (film, 300 K, UV-Vis-NIR transmission and reflectance).", "Measured on Cu4O3 (tetragonal paramelaconite, I41/amd): smallest direct gap 1.65 eV (film, UV-vis transmittance and reflectance)."], "ground_state": {"method": "r²SCAN", "program": "dft", "energy_above_hull_meV_per_atom": 13, "band_gap_eV": 0.61, "magnetic_order": "antiferromagnetic"}, "notes_on_the_results": {"notes": ["The remaining notes are on the crystal's structure and ground state.", "In its magnetic order, a distortion strains the crystal by up to 0.4% and shifts atoms by up to 0.02 Å, which is averaged out in the structure that is given."]}, "run_times": {"this_property": ["HSE06 single point with band energies (28 atoms, 32 k-points, bands at 1 k-point, spin-polarised): 6.2 min on 32 vCPUs (AMD EPYC)."]}}